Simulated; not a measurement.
{"formula": "Ba2VN3", "space_group": "Cmce", "property": "point defect", "of": {"defect": "C on N's site", "site": ["N", "8e", 0.25, 0.277, 0.25]}, "method": {"name": "r²SCAN supercell at one k-point, searched from several starting structures in PBEsol, relaxed in VASP, given its energies by single points in our DFT code, corrected for its size, and set against HSE06's band edges", "program": "VASP 6.6.1 for the supercells' structures, with our DFT code for their energies, our DFT code for the band edges and the permittivity, and pydefect 0.10.1 for the correction", "known_error": "Twenty-four acceptors' levels were 0.26 eV from measured ones on average, and mostly too deep; formation energies were 0.5 eV off for Schottky and Frenkel pairs, nearly all in halides, and a like calculation of neutral oxygen vacancies was 0.8 eV off. All those tests but the oxygen vacancies' had VASP's energies for the supercells, and not our DFT code's. The cells weren't relaxed again in our DFT code, which would usually change the energies only slightly. A capture's relaxation and emission peak are more sensitive to that."}, "notes": ["Charges from +1 to −1 were calculated, in a supercell of 72 atoms whose images lie 10.6 Å apart. There, at one mean-value k-point, away from Γ, VASP relaxed twelve defect structures with PBEsol, and then, with r²SCAN, the best at each charge that the defect held. A relaxation stops, often at its first step in the second functional, once it is predicted to gain under 4 meV more in the first or 8 meV in the second, and that gain is counted. One that runs out of steps may have up to 50 meV left. The size correction (after Kumagai and Oba) uses a static permittivity of 18 to 26 by axis. Of three sites it is on the one that is lowest at a charge of −1, by 0.47 and 0.49 eV in PBEsol. Its other charges were started only there, and on another site its levels may differ.", "N₂ is taken as no richer than at 1000 K and 1 bar, and all else is at 0 K.", "Each charge's spin was chosen at a k-point that splits degenerate levels, and in PBEsol unless another came close there, so a higher one may be the true one. Only the nearest neighbours are listed, so longer bonds may be left out. HSE06 often makes so wide a gap too narrow, by a few tenths of an eV or, in the widest, by over 2 eV, so levels may lie further from one edge or both than is given, and one just inside the true gap may be missed. The edges' error also passes into the formation energies of charged states, and of those with a shallow or localised carrier.", "The remaining notes are on the crystal's structure and ground state.", "The gap in r²SCAN is typically 20 to 30% too narrow, by our tests."], "caution": "The crystal's structure or ground state is in some doubt; see the notes after the results.", "structure": {"cell": {"a": 5.885, "b": 11.576, "c": 12.998}, "sites": [["Ba", "8f", 0, 0.0558, 0.1456], ["Ba", "8f", 0, 0.1411, 0.5775], ["V", "8f", 0, 0.245, 0.3321], ["N", "8e", 0.25, 0.277, 0.25], ["N", "8f", 0, 0.0961, 0.3658], ["N", "8f", 0, 0.1665, 0.9426]], "relaxed_in": "r²SCAN", "starting_structure": "a calculated one from the Materials Project"}, "values": {"host_band_gap_eV": 2.4, "stable_charges": null, "transition_levels": [{"charges": "+1/0", "above_valence_band_eV": null, "below_conduction_band_eV": null}, {"charges": "0/-1", "above_valence_band_eV": null, "below_conduction_band_eV": null}], "formation_energy_with_fermi_level_at_valence_band_top_eV": {"+1": null, "0": 1.52, "-1": 2.45}, "formation_energy_with_fermi_level_in_mid_gap_eV": 1.25, "growth_for_these_energies": {"favours_the_defect": "most", "chemical_potentials_from_elements_at_0_K_eV": {"C": -0.23, "N": -2.26}, "in_equilibrium_with": ["elemental Ba", "solid Ba₂C₃ from our own calculations", "solid V₆C₅ from the Materials Project"]}, "unpaired_electrons": {"+1": 2, "0": 1, "-1": 0}, "capture_of_a_carrier": {"charge_before": 0, "captures": "electron", "zero_phonon_line_eV": 1.47, "relaxation_energy_eV": 0.43, "mean_phonon_energy_meV": 58, "huang_rhys_factor": null, "classical_barrier_to_nonradiative_capture_eV": null, "emission_peak_if_radiative_eV": 1.04, "emission_width_at_300_K_eV": 0.41}}, "ground_state": {"method": "r²SCAN", "program": "our DFT code", "energy_above_hull_meV_per_atom": 0, "magnetic_order": "none"}, "notes_on_the_results": {"notes": ["Aligned by the mean electrostatic potential, HSE06's valence-band top lies 0.40 eV below r²SCAN's, and its conduction-band bottom 0.26 eV above r²SCAN's, whose gap is 1.75 eV with the supercell's settings. Unless it is said below, a deep level stays put while those edges move, so its depth changes by that edge's shift.", "The formation energies and levels are from single points in our DFT code with r²SCAN, at the same k-point, on the structures that VASP relaxed: the perfect cell's and the defect's at charges of +1, 0 and −1, and also as the trapped hole distorts it. The elements' energies are our DFT code's too, as the chemical potentials are. The structures, the spins, the orbitals that decide which states count and the relaxation that follows a capture are VASP's. So are r²SCAN's own gap and band edges above.", "It isn't clear whether one of its orbitals shifts with a band edge from r²SCAN to HSE06, which leaves its donor level unsettled.", "At a charge of −1, it has 2 V at 1.91 Å, where N had 2 V at 1.86 Å. At a charge of 0, with one unpaired electron and 41% of the atoms' spin on one C and one N, it has 2 V at 1.91 Å, where N had 2 V at 1.86 Å. At a charge of +1, with two unpaired electrons, it has 2 V at 1.94 Å, where N had 2 V at 1.86 Å.", "At a charge of 0 the defect can capture an electron from the conduction-band bottom, which frees 1.47 eV. The atoms then move, by 2.5 amu^½ Å in mass-weighted distance, and give 0.43 eV to phonons, so the emission peaks at 1.04 eV. Of that relaxation, 0.18 eV is the correction for the cell's size, mostly for the ions' polarisation beyond it. The motion and its forces are only those within the cell. By the forces that set off that motion, the phonons' mean energy is 58 meV. That makes the band 0.37 eV wide at half its height in the cold, and 0.41 eV at 300 K. The classical barrier to capture and the Huang–Rhys factor are too sensitive to the small forces that were left on the initial structure to be given. Any error in HSE06's gap passes into these energies. Stiff modes rule the phonons' mean energy, so a Huang–Rhys factor made from it would be a lower bound. In our tests in GaN, this method's emission peaks were 0.15 to 0.9 eV too low.", "With two or more holes, this defect may have a lower structure than the search found, since the atoms around it can then bond or move in more ways than were tried. So the values that this is likeliest to change aren't given, and the others are for the structures that were found.", "The remaining notes are on the crystal's structure and ground state.", "Learned potentials relaxed some other structures of this formula and put them higher, and DFT didn't calculate them, so one may still be lower."]}, "run_times": {"this_property": ["Our DFT code, r²SCAN single point (24 atoms, 24 k-points): 13 s on 4 vCPUs (AMD EPYC).", "Our DFT code, HSE06 single point with band energies (24 atoms, 24 k-points, bands at 1 k-point): 3.1 min on 16 vCPUs (AMD EPYC).", "Our DFT code, r²SCAN single point with band energies (24 atoms, 75 k-points, bands at 4 k-points): 8 s on 16 vCPUs (AMD EPYC).", "Our DFT code, r²SCAN DFPT Γ-point phonons, permittivity and Born charges with their ground state (24 atoms, 48 k-points, further k-points of its own for the field's response): 1.9 min on 16 vCPUs (AMD EPYC).", "pydefect, finite-size charge corrections, 22 runs: 2 to 5 s each on 4 vCPUs, summing to 58 s.", "Our DFT code, r²SCAN single point, 5 runs (72 atoms, 1 k-point): from 20 s (charged cell) to 40 s (spin-polarised) on 4 vCPUs, summing to 2.7 min.", "Our DFT code, r²SCAN single point with band energies (24 atoms, 75 k-points, bands at 13 k-points): 31 s on 4 vCPUs (Intel Xeon).", "Its runs, timed or not, include those on the perfect crystal, and any on an element, but not those behind its hull of competing phases."]}}